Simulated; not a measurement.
{"formula": "Ge2Sb2Te5", "space_group": "P-3m1", "property": "band gap", "method": {"name": "HSE06, without phonons or spin–orbit coupling", "program": "dft", "known_error": "In our tests HSE06 closed several narrow gaps, of up to 0.3 eV, and an optical one of 0.75 eV. A zero can also be false where the real crystal has a lower symmetry."}, "notes": ["The calculation keeps the crystal's symmetry, so it could miss a gap that needs orbitals or charges to order, or atoms to pair."], "caution": "Some of these results are doubtful; see the notes after them.", "values": {"band_gap_eV": 0.0, "band_gap_with_spin_orbit_eV": null}, "measured": ["Measured: optical gap 0.5 eV (hexagonal)."], "structure": {"cell": {"a": 4.212, "c": 17.708}, "sites": [["Ge", "2c", 0, 0, 0.3343], ["Sb", "2d", "1/3", "2/3", 0.1138], ["Te", "1a", 0, 0, 0], ["Te", "2d", "1/3", "2/3", 0.4136], ["Te", "2d", "1/3", "2/3", 0.7877]], "relaxed_in": "r²SCAN+rVV10", "starting_structure": "a calculated one from the Materials Project"}, "ground_state": {"method": "r²SCAN+rVV10", "program": "dft", "energy_above_hull_meV_per_atom": 29, "band_gap_eV": 0.0, "band_gap_with_spin_orbit_eV": 0.0, "magnetic_order": "none"}, "notes_on_the_results": {"notes": ["The bands touch, cross or nearly do, so any gap is under 0.05 eV.", "The band edges aren't followed once the gap has closed, so how far the bands overlap or have crossed is unknown.", "With spin–orbit coupling a gap may open where bands touch or cross.", "HSE06 with spin–orbit coupling gave no result. It could not be settled whether the bands cross in HSE06.", "The remaining notes are on the crystal's structure and ground state.", "Another structure of this formula, one from the Materials Project in space group P-3m1 too but with its atoms arranged differently, lies 5 meV per atom below the crystal.", "The ground state's bands, in r²SCAN+rVV10, touch or overlap only slightly, and that functional can close a real gap.", "Spin–orbit coupling takes the ground state's density of states at the Fermi level from 0.06 to 0.03 per eV per atom."]}, "run_times": {"this_property": ["HSE06 single point with band energies (9 atoms, 98 k-points, bands at 5 k-points): 1.7 min on 16 vCPUs (AMD EPYC).", "HSE06+SOC single point with band energies, 6 runs (9 atoms, 98 k-points): from 12 min (bands at 3 k-points) to 33 min (bands at 14 k-points) on 32 vCPUs (AMD EPYC), summing to 2.5 h.", "Together these used 81 vCPU-hours."]}}